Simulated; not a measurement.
{"formula": "BaGe2O5", "space_group": "Cmce", "property": "vacancy", "of": {"defect": "O vacancy", "site": ["O", "8f", 0, -0.0055, 0.2386], "charge": 0}, "method": {"name": "r²SCAN supercell, relaxed in a fixed cell", "program": "dft", "known_error": "In 25 pure metals the vacancy's energy was 0.3 eV from the measured one on average and up to 1.1 eV off, and O's in twelve oxides 0.8 eV and up to 1.9; no alloy or metallic compound was checked, and of magnetic compounds only two oxides, whose O vacancies were 0.3 and 0.9 eV too high."}, "notes": ["It is in a supercell of 128 atoms that repeats every 11.1 Å.", "In the compound the chemical potential of O is at most its element's, and wherever it is lower, the vacancy costs less by as much.", "Only the neutral defect was calculated, though in a crystal with a gap a charged one may cost less.", "An element's sites are numbered in the order in which the structure lists them.", "The remaining notes are on the crystal's structure and ground state.", "The measured crystal that matches it was made under high pressure, and may be only metastable at normal pressure.", "The gap in r²SCAN is typically 20 to 30% too narrow, by our tests."], "structure": {"cell": {"a": 5.546, "b": 9.874, "c": 14.359}, "sites": [["Ba", "8f", 0, 0.1629, 0.0806], ["Ge", "8f", 0, -0.0041, 0.359], ["Ge", "8f", 0, 0.1721, 0.8176], ["O", "8e", 0.25, 0.2536, 0.25], ["O", "8f", 0, -0.0055, 0.2386], ["O", "8f", 0, 0.1676, 0.3989], ["O", "16g", 0.2437, 0.0903, 0.9063]], "relaxed_in": "r²SCAN", "starting_structure": "a measured one from the Crystallography Open Database"}, "values": {"formation_energy_with_its_atom_put_in_its_element_eV": 3.15, "the_same_with_no_atom_moved_eV": 4.04, "element_as": "O₂ molecules", "change_of_net_moment_muB": 0.0}, "ground_state": {"method": "r²SCAN", "program": "dft", "energy_above_hull_meV_per_atom": 29, "magnetic_order": "none"}, "notes_on_the_results": {"notes": ["Of the sites that DFT relaxed, the cheapest is O2.", "Relaxing moves the nearest atoms: 2 Ge by 0.05 to 0.32 Å inwards. The only distance that shortens by 0.4 Å or more, to under 3.6 Å, is Ge–Ge, from 3.03 to 2.63 Å.", "The crystal's gap in r²SCAN is 2.77 eV, and the vacancy leaves 2.0 electrons in it, about 0.4 eV above the valence band.", "A learned potential (PET-OMat) gave DFT its first guesses, and found no other low minimum by pushing the atoms around this vacancy. From the undistorted crystal, DFT reached the same energy. Also relaxed: O1, 1.51 eV higher (its largest move is Ge's 0.14 Å and its highest filled level lies about 1.3 eV above the valence band). Further sites were relaxed only with that potential, which puts O4 and O3 higher, though it can misrank them."]}, "run_times": {"this_property": ["The learned potential PET-OMat, relaxations of a supercell with a vacancy (127 atoms, 4 defect positions): 65 s on 16 vCPUs (AMD EPYC).", "r²SCAN relaxation in a fixed cell, 4 runs (4 k-points): from 49 s (127 atoms, 7 steps) to 71 s (127 atoms, 9 steps) on 16 vCPUs (AMD EPYC), summing to 4.0 min.", "r²SCAN single point, 9 runs (127 atoms): from 22 s (4 k-points) to 1.8 min (16 k-points) on 16 vCPUs, summing to 8.0 min.", "r²SCAN single point, 2 runs (32 atoms): 15 s (16 k-points) and 31 s (64 k-points) on 4 vCPUs (AMD EPYC).", "Together these used 3.5 vCPU-hours.", "Its runs, timed or not, include those on the perfect crystal, but not any shared ones behind its element's energy."]}}